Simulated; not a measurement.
{"formula": "YCoZnGe2", "space_group": "Pmma", "property": "magnetic ground state among collinear orders", "method": {"name": "r²SCAN", "program": "dft", "known_error": "On metals of V to Ni other than oxides and halides in our tests, it told rightly whether a magnet has a net moment or is an antiferromagnet in 82 of 96, made strong magnets' net moments 14% too large on average, and gave moments to 13 of 22 that have no magnetic order. Its competing phases and elements may have used any of our builds. Put on one zero, their energies agreed within 0.13 meV per atom in nine of ten, but about one magnetic run in fifty ended in another state."}, "notes": ["The moments are spins alone, and a site's is that within a sphere whose radius is about 0.4 of its atom's shortest bond.", "r²SCAN puts the magnetic metals Cr, Fe and Co too low in energy beside many of their compounds, so one that has been made can seem unstable, most of all where that element is among its competing phases.", "Plain r²SCAN's moments in the antiferromagnetic metals that we tested were about right where the measured ones are large, but 1 to 2 μB too high where those are about 2 μB or less. Plain r²SCAN also gives moments, small or large, to many metals that have no magnetic order."], "caution": "Some of these results are doubtful; see the notes after them.", "structure": {"cell": {"a": 5.515, "b": 5.484, "c": 5.625}, "sites": [["Y", "2e", 0.25, 0, 0.2245], ["Co", "2b", 0, 0.5, 0], ["Zn", "2f", 0.25, 0.5, 0.3692], ["Ge", "4k", 0.25, 0.2425, 0.7452]], "relaxed_in": "r²SCAN", "starting_structure": "a calculated one from the Alexandria database"}, "values": {"magnetic_order": "antiferromagnetic", "kind_of_order_is_decided_in_this_method": true, "net_moment_μB_per_formula_unit": 0.0, "site_moments_μB": {"Co": [0.86, -0.86]}, "list_of_orders": [{"order": "the ground state's order (spins opposed in all of the Co–Co pairs at 2.74 Å, half at 5.48 Å and all at 5.62 Å)", "energy_meV_per_magnetic_atom": -12.2}, {"order": "spins opposed in all of the Co–Co pairs at 2.74 Å, none at 5.48 Å and none at 5.62 Å", "energy_meV_per_magnetic_atom": -10.2}, {"order": "spins opposed in all of the Co–Co pairs at 2.74 Å, half at 5.48 Å and none at 5.62 Å", "energy_meV_per_magnetic_atom": -9.1}, {"order": "spins opposed in all of the Co–Co pairs at 2.74 Å, none at 5.48 Å and all at 5.62 Å", "energy_meV_per_magnetic_atom": -8.3}, {"order": "parallel spins (0.1 μB on Co)", "energy_meV_per_magnetic_atom": 0}]}, "ground_state": {"method": "r²SCAN", "program": "dft", "energy_above_hull_meV_per_atom": 121}, "notes_on_the_results": {"notes": ["By their coarse meshes of k-points, the list's energies can be several meV off.", "Spins are opposed in all of the Co–Co pairs at 2.76 Å.", "This is the lowest state found from 14 collinear starts. The list's distances and energies, per Co, are from rougher runs with fewer k-points, on the structure relaxed from parallel spins. With the two compared states relaxed and with the full k-points, this state lies 14.4 meV per Co below parallel spins. The list leaves out further states, from −3.9 up."]}}